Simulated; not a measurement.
{"material": "amorphous Si₃₁Ge₂₇S₂₂Se₂₀", "family": "selector and phase-change alloys", "design": {"base": "Ge", "second": "S", "second_percent": 22, "third": "Si", "third_percent": 31, "fourth": "Se", "fourth_percent": 20}, "nominal_atomic_percent": {"Ge": 27.0, "S": 22.0, "Se": 20.0, "Si": 31.0}, "method": "One cell of this glass, which learned potentials quenched from the melt and DFT then relaxed. One cell's values scatter about the glass's. The melts were cooled under a load, which was chosen to bring six trial glasses near their measured densities. So fast a quench leaves more disorder than a real glass has, and the composition may really crystallise or unmix. VASP then calculated the cells in r²SCAN+rVV10 at one k-point, without spin. A cell counts as relaxed if no force is over 0.15 eV/Å. A learned potential proposes how the ions follow a strain or a field, and directions in which it slides are pinned. That can leave one cell's modulus a fifth too high. The moduli are Voigt's averages, an upper bound. Neighbours are counted within 0.4 Å of the sum of their covalent radii but not across four-membered rings, and their means are over the atoms. The mean bond length averages each kind of bond's median. The formation energy is from the elements' crystals and molecules, whose runs had their own cutoff and k-meshes, with no correction. The electrons' responses are plain r²SCAN's. The spectrum is of independent electrons on a finer mesh, with the empty bands raised by HSE06's shift. Tauc's line is fitted where α is 100,000 to 400,000 per cm. The index is at 1550 nm, from that spectrum alone. The index leaves out the defects' absorption, below the Tauc gap or under 0.25 eV in r²SCAN. A nearly gapless cell's index can be a fifth from the others'.", "check_against_measurements": {"summary": "Against measurements on chalcogenide films and glasses, this method's mean error, and its root-mean-square error in a change, were: density 3% low and 4% (32 cases, and 1 with no value); Young's modulus 14% low and 20% (32 cases); index 7% high and 11% (18 cases); dielectric constant κ 4% high and 24% (8 cases, and 2 with no value); Tauc gap 22% low and 29% (27 cases). Over amorphous materials of all sorts, they were 1% high and 2% for 50 bond lengths, and 1% high and 13% for 53 coordination numbers. Between like materials the Tauc gap did no better than predicting no change. There were too few cases to judge dielectric constant κ. No formation energy or thermal conductivity was compared.", "properties": {"density": {"bar": "met", "least_change_taken_as_resolved": "10%"}, "Young's modulus": {"bar": "missed, with an error in a change of 20%, against a bar of 13% and 44% for predicting no change", "least_change_taken_as_resolved": "22%"}, "refractive index": {"bar": "missed, with an error in a change of 11%, against a bar of 3.5% and 22% for predicting no change", "least_change_taken_as_resolved": "13%"}, "mean bond length": {"bar": "missed, with an error in a change of 2.7% among films, against a bar of 2% and 22% for predicting no change", "least_change_taken_as_resolved": "4%"}, "mean coordination number": {"bar": "missed, with an error in a change of 13% (15% among films), against a bar of 10% and 69% for predicting no change", "least_change_taken_as_resolved": "17%"}}, "failed": {"Tauc gap, between like materials": "an error in a change of 29%, against a bar of 9% and 24% for predicting no change"}}, "atoms_in_the_cell": {"Ge": 27, "S": 22, "Se": 20, "Si": 31}, "density_g_per_cm3": 3.413, "youngs_modulus_gpa": 45.846, "mean_coordination": 3.16, "mean_bond_length_angstrom": 2.34, "formation_energy_ev_per_atom": -0.189, "static_dielectric_constant": 10.299, "refractive_index": 2.905, "tauc_gap_ev": 1.407, "bulk_modulus_gpa": 30.444, "shear_modulus_gpa": 18.353, "electronic_dielectric_constant": 7.866, "hse06_gap_between_levels_at_gamma_ev": 1.431, "failures": [], "structure_from_the_learned_potential": {"cubic_cell_side_angstrom": 13.578, "positions_angstrom": {"Ge": [[6.248, 6.226, 10.144], [11.249, 2.973, 4.361], [5.753, 0.68, 12.79], [6.925, 12.53, 0.593], [3.731, 8.223, 9.45], [4.681, 6.309, 8.114], [5.507, 4.047, 11.224], [3.501, 4.754, 2.82], [2.745, 11.689, 12.664], [2.59, 5.255, 7.155], [10.204, 8.786, 13.366], [12.509, 9.541, 12.797], [5.7, 11.308, 10.375], [1.904, 5.392, 4.658], [0.377, 9.412, 5.229], [5.357, 12.875, 2.562], [9.433, 11.784, 11.25], [5.007, 7.85, 11.572], [6.983, 9.119, 7.278], [4.211, 13.055, 11.154], [10.756, 6.198, 13.161], [7.667, 10.949, 5.439], [0.697, 7.359, 3.779], [8.857, 9.435, 11.458], [8.207, 7.328, 8.728], [2.048, 0.29, 0.008], [3.933, 1.844, 0.386]], "S": [[8.568, 5.382, 12.726], [1.603, 13.482, 2.165], [6.215, 10.398, 0.275], [0.05, 3.002, 1.29], [7.628, 12.545, 9.98], [9.043, 7.857, 4.663], [4.381, 3.322, 9.432], [12.483, 11.824, 12.357], [2.05, 3.033, 7.03], [10.957, 3.306, 11.554], [3.422, 8.848, 1.394], [0.797, 13.162, 9.81], [12.003, 7.323, 6.837], [3.85, 0.097, 8.942], [9.683, 1.721, 5.574], [4.744, 7.493, 4.531], [3.672, 0.017, 5.222], [9.11, 2.03, 8.997], [1.574, 3.34, 11.602], [11.31, 6.755, 10.913], [5.694, 2.32, 6.648], [11.789, 13.561, 2.105]], "Se": [[6.391, 6.792, 1.281], [3.266, 10.463, 7.171], [9.889, 10.6, 1.375], [0.947, 5.756, 8.895], [12.327, 1.788, 8.272], [5.481, 10.681, 3.952], [13.423, 1.471, 4.667], [0.913, 6.461, 0.092], [8.868, 5.374, 7.427], [7.27, 4.662, 4.035], [9.422, 2.457, 1.15], [12.048, 6.634, 3.26], [12.182, 4.253, 6.261], [4.083, 2.469, 2.69], [6.584, 12.511, 7.002], [1.662, 11.121, 4.167], [11.741, 10.098, 4.566], [10.218, 12.389, 7.387], [7.022, 0.609, 3.764], [0.166, 9.996, 1.217]], "Si": [[10.677, 0.683, 0.417], [3.44, 3.781, 12.658], [11.053, 11.995, 9.484], [7.907, 6.222, 5.584], [5.088, 9.976, 8.48], [5.31, 1.594, 8.635], [3.688, 11.462, 5.184], [5.937, 7.234, 6.286], [12.364, 0.268, 9.992], [0.768, 11.554, 11.231], [11.944, 1.455, 12.076], [10.302, 1.085, 7.463], [1.393, 8.142, 1.577], [11.175, 7.932, 4.926], [6.513, 9.675, 11.886], [5.534, 5.956, 3.236], [9.282, 12.37, 0.035], [11.882, 9.808, 9.213], [4.386, 7.287, 0.284], [7.14, 2.315, 11.731], [13.319, 8.928, 7.508], [10.147, 8.22, 9.881], [1.285, 8.007, 9.147], [0.611, 3.553, 5.526], [0.51, 2.042, 12.952], [2.944, 5.496, 0.574], [7.353, 1.15, 9.733], [9.096, 3.346, 12.642], [5.756, 0.471, 5.605], [13.553, 1.176, 2.385], [0.078, 9.33, 10.692]]}}, "structure_relaxed_by_dft": {"cubic_cell_side_angstrom": 13.552, "positions_angstrom": {"Ge": [[6.916, 6.153, 10.921], [11.079, 2.852, 4.274], [5.766, 0.63, 12.769], [6.952, 12.522, 0.629], [3.845, 7.882, 9.573], [4.519, 6.002, 7.983], [5.52, 4.084, 11.218], [3.45, 4.719, 2.778], [2.805, 11.727, 12.613], [2.356, 5.269, 6.974], [10.142, 8.884, 13.353], [12.483, 9.545, 12.776], [5.642, 11.337, 10.286], [1.72, 5.295, 4.499], [0.398, 9.339, 5.22], [5.298, 12.744, 2.522], [9.429, 11.847, 11.194], [5.215, 7.786, 11.713], [6.954, 8.998, 7.411], [4.237, 13.111, 11.109], [10.692, 6.355, 13.178], [7.609, 10.885, 5.581], [0.646, 7.332, 3.692], [8.853, 9.514, 11.389], [8.27, 7.244, 8.811], [2.017, 0.321, 13.509], [3.94, 1.823, 0.339]], "S": [[8.413, 5.445, 12.675], [1.596, 13.493, 2.132], [6.309, 10.359, 0.324], [0.073, 3.053, 1.224], [7.641, 12.506, 9.825], [9.02, 7.773, 4.808], [4.671, 3.872, 9.107], [12.5, 11.826, 12.338], [1.943, 3.023, 6.939], [10.905, 3.391, 11.444], [3.396, 8.871, 1.44], [0.819, 13.135, 9.773], [12.041, 7.21, 6.873], [3.688, 0.734, 9.13], [9.543, 1.622, 5.542], [4.703, 7.35, 4.713], [3.593, 13.517, 5.221], [9.165, 1.934, 9.015], [1.601, 3.35, 11.499], [11.286, 6.714, 10.924], [5.632, 2.384, 6.429], [11.721, 0.089, 2.036]], "Se": [[6.407, 6.871, 1.488], [3.219, 10.315, 7.239], [9.967, 10.705, 1.374], [0.901, 5.678, 8.901], [12.32, 1.746, 8.16], [5.45, 10.58, 4.05], [13.298, 1.437, 4.594], [0.981, 6.476, 13.543], [8.824, 5.221, 7.539], [7.238, 4.564, 4.082], [9.335, 2.565, 1.016], [11.94, 6.67, 3.204], [12.007, 4.205, 6.135], [4.289, 2.505, 2.599], [6.468, 12.544, 7.039], [1.639, 11.099, 4.213], [11.684, 10.058, 4.714], [10.226, 12.306, 7.326], [6.966, 0.511, 3.713], [0.108, 9.976, 1.264]], "Si": [[10.646, 0.777, 0.323], [3.448, 3.76, 12.594], [11.063, 11.972, 9.426], [7.944, 6.08, 5.648], [5.016, 9.764, 8.578], [5.354, 1.807, 8.449], [3.658, 11.382, 5.268], [6.0, 7.077, 6.377], [12.355, 0.277, 9.924], [0.809, 11.551, 11.233], [11.906, 1.528, 11.952], [10.268, 1.036, 7.405], [1.381, 8.139, 1.538], [11.171, 7.865, 4.998], [6.513, 9.779, 11.858], [5.483, 5.882, 3.33], [9.275, 12.429, 13.546], [11.936, 9.799, 9.194], [4.441, 7.31, 0.404], [7.058, 2.251, 11.605], [13.359, 8.841, 7.518], [10.202, 8.24, 9.881], [1.342, 7.904, 9.217], [0.472, 3.496, 5.455], [0.496, 2.067, 12.857], [2.996, 5.503, 0.53], [7.316, 1.131, 9.583], [9.003, 3.343, 12.45], [5.665, 0.446, 5.533], [13.522, 1.216, 2.306], [0.133, 9.32, 10.696]]}}, "run_times": ["melt and quench on a learned NEP in LAMMPS, and an anneal on PET-MAD-S 1.6, 6 runs (100 atoms): 915 to 994 s each on 4 vCPUs (AMD EPYC, Intel Xeon).", "r²SCAN+rVV10 relaxation in VASP, 6 runs (100 atoms): 498 to 855 s each on 16 vCPUs (AMD EPYC).", "r²SCAN response to a field in VASP, with no result, 2 runs: 58 to 64 s each on 16 vCPUs (Intel Xeon).", "r²SCAN+rVV10 elastic constants in VASP, 6 runs (100 atoms): 654 to 1,188 s each on 16 vCPUs (AMD EPYC, Intel Xeon).", "HSE06 levels in VASP, 4 runs (100 atoms): 190 to 1,630 s each on 16 vCPUs (AMD EPYC).", "r²SCAN optical spectrum in VASP, 4 runs (100 atoms): 466 to 908 s each on 16 vCPUs (AMD EPYC, Intel Xeon).", "r²SCAN response to a field in VASP, 2 runs (100 atoms): 976 to 2,683 s each on 16 vCPUs (AMD EPYC, Intel Xeon).", "r²SCAN+rVV10 force constants in VASP, 2 runs (100 atoms): 494 to 760 s each on 16 vCPUs (Intel Xeon)."]}